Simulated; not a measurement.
{"formula": "Ti3Fe4As4", "space_group": "Pm", "property": "orbital make-up of the electronic states", "method": {"name": "r²SCAN, with Löwdin's projections of the states", "program": "our DFT code", "known_error": "In our tests on 61 crystals, our DFT code and VASP agreed within 0.05 eV on a centre and 1 point on a share nine times in ten, but another choice of orbitals often changes a share by 10 to 60% of itself, and typically moves a centre by 0.1 eV, or by 0.3 for an early metal's d and 0.7 for a metal's p."}, "notes": ["Our DFT code projects the states on free atoms' orbitals, made orthogonal by Löwdin's method, and our own script averages over energy, so counts and shares are approximate.", "A shell's centre is the mean energy of the middle 80% of its filled states, over all its element's atoms, and its marks are the means around their 10% and 90% points. Its count includes its share of the bonds, so a formally empty shell has one too.", "Energies are from the Fermi level, and states are counted down to −12 eV, or −17 for Ti 3d, As 4s and As 4p. A shell may have gaps between its marks, so its centre is a mean and needn't be a level. Weight in a distant band can pull a mark far out, and the centre too.", "Densities of states are of both spins, and are converged to about 5%, except beside narrow peaks and in dips. Those at the Fermi level are averaged over about 0.1 eV, so beside a steep edge they take in its tail.", "The rest of the states lies in shells that aren't named, such as most elements' outer s, or in no orbital, as between the atoms. Most metals' empty p shells aren't projected on, so their neighbours' counts and shares take in part of that weight.", "The remaining notes are on the crystal's structure and ground state.", "r²SCAN puts the magnetic metals Cr, Fe and Co too low in energy beside many of their compounds, so one that has been made can seem unstable, most of all where that element is among its competing phases.", "r²SCAN can give a metal moments that are too large, or that the real one lacks, and can choose the wrong order."], "structure": {"cell": {"a": 6.307, "b": 3.565, "c": 7.43, "beta": 90.82}, "sites": [["Ti", "1a", 0, 0, 0], ["Ti", "1a", 0.4948, 0, 0.15], ["Ti", "1b", 0.6003, 0.5, 0.4958], ["Fe", "1a", 0.4388, 0, 0.7641], ["Fe", "1a", 0.9213, 0, 0.3789], ["Fe", "1b", 0.1846, 0.5, 0.2674], ["Fe", "1b", 0.675, 0.5, 0.872], ["As", "1a", 0.2969, 0, 0.4665], ["As", "1a", 0.8283, 0, 0.6883], ["As", "1b", 0.2873, 0.5, 0.9448], ["As", "1b", 0.7934, 0.5, 0.1843]], "relaxed_in": "r²SCAN", "starting_structure": "a calculated one from the Open Quantum Materials Database"}, "values": {"filled_shells": {"Ti 3d": {"electrons_per_atom": 3.0, "centre_eV": -2.29, "lower_mark_eV": -6.1, "upper_mark_eV": -0.5}, "Fe 3d": {"electrons_per_atom": 6.8, "centre_eV": -2.87, "lower_mark_eV": -4.9, "upper_mark_eV": -1.0}, "As 4s": {"electrons_per_atom": 1.6, "centre_eV": -12.27, "lower_mark_eV": -13.2, "upper_mark_eV": -8.7}, "As 4p": {"electrons_per_atom": 3.9, "centre_eV": -4.4, "lower_mark_eV": -6.5, "upper_mark_eV": -1.8}}, "states_at_the_fermi_level_per_eV_per_atom": 0.4, "mean_states_per_eV_per_atom_in_ranges_from_the_fermi_level": {"−1.5 to 0 eV": 0.61, "−0.3 to 0 eV": 0.38, "0 to 0.3 eV": 0.58, "0 to 1.5 eV": 0.96}, "shares_at_the_fermi_level_percent": {"Fe 3d": 43, "Ti 3d": 43, "As 4p": 8, "As 4s": 1, "the rest": 6}, "states_at_the_fermi_level_per_eV_per_atom_of_its_element": {"Ti 3d": 0.63, "Fe 3d": 0.48, "As 4s": 0.007, "As 4p": 0.085}}, "ground_state": {"method": "r²SCAN", "program": "our DFT code", "energy_above_hull_meV_per_atom": 38, "magnetic_order": "antiferromagnetic"}, "notes_on_the_results": {"notes": ["Within 1.5 eV of the Fermi level the density of states, per eV and atom and averaged over about 0.1 eV, is highest (1.37) at the upper end of that range. Within 1.5 eV of the Fermi level it is lowest (0.34) at −0.15 eV."]}, "run_times": {"this_property": ["Our DFT code, r²SCAN single point with density of states (22 atoms, 180 k-points, 990-point k-mesh for the density of states, spin-polarised): 7.5 min on 16 vCPUs (AMD EPYC)."]}}